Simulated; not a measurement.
{"formula": "Cu2ZnGeSe2S2", "space_group": "Pmn2_1", "property": "point defect", "of": {"defect": "N on Se's site"}, "method": {"name": "r²SCAN supercell at one k-point, searched from several starting structures in PBEsol, corrected for its size, and set against HSE06's band edges", "program": "VASP 6.6.1, with our DFT code for the band edges and the permittivity, and pydefect 0.10.1 for the correction", "known_error": "Twenty-four acceptors' levels were 0.26 eV from measured ones on average, and mostly too deep; formation energies were 0.5 eV off for Schottky and Frenkel pairs, nearly all in halides, and a like calculation of neutral oxygen vacancies was 0.8 eV off."}, "notes": ["Charges from +1 to −1 were calculated, in a supercell of 64 atoms whose images lie 12.0 Å apart. There, at one mean-value k-point, away from Γ, VASP relaxed eight defect structures with PBEsol, and then, with r²SCAN, the best at each charge that the defect held. A relaxation stops, often at its first step in the second functional, once it is predicted to gain under 4 meV more in the first or 8 meV in the second, and that gain is counted. One that runs out of steps may have up to 50 meV left. The size correction (after Kumagai and Oba) uses a static permittivity of 10.4 to 11.2 by axis.", "N₂ is taken as no richer than at 1000 K and 1 bar, and all else is at 0 K.", "Only the nearest neighbours are listed, so longer bonds may be left out.", "The remaining notes are on the crystal's structure and ground state.", "r²SCAN puts Cu's and Ag's filled d levels too high, so such a compound's gap is typically 0.6 to 1.1 eV too narrow, and can close."], "caution": "The crystal's structure or ground state is in some doubt; see the notes after the results.", "values": {"host_band_gap_eV": 1.45, "stable_charges": [0, -1], "transition_levels": [{"charges": "0/-1", "above_valence_band_eV": 0.06, "below_conduction_band_eV": 1.4, "kind": "shallow acceptor"}], "formation_energy_with_fermi_level_at_valence_band_top_eV": {"0": 3.12, "-1": 3.17}, "formation_energy_with_fermi_level_in_mid_gap_eV": 2.45, "growth_for_these_energies": {"favours_the_defect": "most", "chemical_potentials_from_elements_at_0_K_eV": {"N": -1.03, "Se": -0.48}, "in_equilibrium_with": ["the phases into which the crystal would decompose, in its place", "elemental Ge", "N₂ gas at 1000 K and 1 bar", "solid GeSe₂ from the Materials Project"]}}, "structure": {"cell": {"a": 7.672, "b": 6.646, "c": 6.309}, "sites": [["Cu", "4b", 0.249, 0.1895, 0], ["Zn", "2a", 0, 0.3541, 0.485], ["Ge", "2a", 0, 0.6616, 0.9889], ["Se", "4b", 0.2479, 0.8385, 0.1195], ["S", "2a", 0, 0.3431, 0.1126], ["S", "2a", 0, 0.6768, 0.6288]], "relaxed_in": "r²SCAN", "starting_structure": "a calculated one from the Materials Project"}, "ground_state": {"method": "r²SCAN", "program": "our DFT code", "energy_above_hull_meV_per_atom": 7, "magnetic_order": "none"}, "notes_on_the_results": {"notes": ["Aligned by the mean electrostatic potential, HSE06's valence-band top lies 0.63 eV below r²SCAN's, and its conduction-band bottom 0.18 eV above r²SCAN's, whose gap is 0.64 eV with the supercell's settings. Unless it is said below, a deep level stays put while those edges move, so its depth changes by that edge's shift.", "The level (0/−1) is shallow: no deeper state of its hole was found by a search that began in PBEsol, and a hydrogen-like model with a calculated band mass of 0.5 free-electron masses binds it by roughly 0.057 eV.", "At a charge of −1, it has 1 Ge at 1.84 Å, 2 Cu at 1.98 Å and 1 Zn at 1.98 Å, where Se had 1 Ge at 2.38 Å, 2 Cu at 2.41 to 2.45 Å and 1 Zn at 2.47 Å, and lies 0.3 Å off the site.", "These energies put the crystal 7 meV per atom above its competing phases of other formulas, which is within the functional's error, so it is taken as level with them, which narrows the chemical potentials' range or fixes them.", "The remaining notes are on the crystal's structure and ground state.", "Learned potentials relaxed some other structures of this formula and put them higher, and DFT didn't calculate them, so one may still be lower."]}, "run_times": {"this_property": ["Our DFT code, r²SCAN single point (16 atoms, 36 k-points): 24 s on 4 vCPUs (Intel Xeon Platinum 8488C).", "Our DFT code, HSE06 single point (16 atoms, 54 k-points): 2.1 min on 16 vCPUs (Intel Xeon).", "Our DFT code, r²SCAN single point with band energies (16 atoms, 64 k-points, bands at 4 k-points): 47 s on 4 vCPUs (Intel Xeon Platinum 8259CL).", "Our DFT code, r²SCAN DFPT Γ-point phonons, permittivity and Born charges with their ground state (16 atoms, 120 k-points, further k-points of its own for the field's response): 3.0 min on 16 vCPUs (AMD EPYC).", "pydefect, finite-size charge corrections, 7 runs: 2 to 3 s each on 4 vCPUs (AMD EPYC), summing to 18 s.", "Its runs, timed or not, include those on the perfect crystal, and any on an element, but not those behind its hull of competing phases."]}}